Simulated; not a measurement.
{"formula": "Lu2PbAt2", "space_group": "P-3m1", "property": "band gap", "method": {"name": "HSE06, without phonons or spin–orbit coupling, but for the values that name the coupling", "program": "dft", "known_error": "In our tests on ten halides of Tl or Pb, HSE06 without spin–orbit coupling missed the measured gap by 0.3 eV on average, either way."}, "notes": ["The change that spin–orbit coupling makes to the gap is from HSE06 made self-consistent with it.", "In our tests on five halides of Tl or Pb, HSE06's gap with the coupling was 0.4 to 1.0 eV narrower than the measured one.", "The remaining notes are on the crystal's structure and ground state.", "Nearly all the compounds of At from which the hull is built are copies of like elements' compounds, so a missing competing phase is likelier than usual.", "Spin–orbit coupling, left out unless a result names it, is strong in At. In our r²SCAN tests it raised four astatides' formation energies by 0.2 eV per At atom, lowered KAtF₄'s by as much, and narrowed the astatides' gaps by up to 0.9 eV."], "caution": "Some of these results are doubtful; see the notes after them.", "values": {"band_gap_eV": 0.41, "gap_type": "indirect", "valence_top_at": "Γ", "conduction_bottom_at": "M", "least_direct_gap_eV": 1.14, "least_direct_gap_at": "M", "band_gap_with_spin_orbit_eV": 0.0}, "structure": {"cell": {"a": 4.356, "c": 10.761}, "sites": [["Pb", "1a", 0, 0, 0], ["Lu", "2d", "1/3", "2/3", 0.1499], ["At", "2d", "1/3", "2/3", 0.6635]], "relaxed_in": "r²SCAN+rVV10", "starting_structure": "a guess, made by putting other elements into a known structure and scaling its cell"}, "ground_state": {"method": "r²SCAN+rVV10", "program": "dft", "energy_above_hull_meV_per_atom": 6, "band_gap_eV": 0.24, "band_gap_with_spin_orbit_eV": 0.0, "magnetic_order": "none"}, "notes_on_the_results": {"notes": ["With the coupling, any gap is under 0.05 eV.", "The remaining notes are on the crystal's structure and ground state.", "Spin–orbit coupling takes the ground state's density of states at the Fermi level from 0.00 to 0.10 per eV per atom."]}, "run_times": {"this_property": ["HSE06 single point (5 atoms, 72 k-points): 24 s on 16 vCPUs (Intel Xeon).", "HSE06+SOC single point (5 atoms, 72 k-points): 11 min on 16 vCPUs (Intel Xeon).", "Together these used 3.0 vCPU-hours."]}}